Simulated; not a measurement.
{"formula": "CoSb2O4", "space_group": "P4_2/m", "property": "electronic permittivity and Born charges", "method": {"name": "HSE06 perturbation theory, with the ions held, on the structure from r²SCAN+U (U = 2.3 eV on Co), in its magnetic order", "program": "dft", "known_error": "In our tests of HSE06 on 15 magnetic insulators, beside four in which it gave no value or didn't finish, the electronic permittivity was typically 6% from the measured one, and no crystal's mean error was much over 10%, except in two compounds of Eu, whose values were 20 and 51% too high."}, "notes": ["The indices and the reflectance, at normal incidence, hold well below the gap and above the vibrations, and the polarisability is by Clausius and Mossotti's relation. A single permittivity is a mean over directions, and the single index and the reflectance follow from the mean electronic permittivity. The principal indices are listed lowest first, and the birefringence is their spread.", "Tensors have x along a and y in the plane of a and b, and a Born tensor is that of the atom at its site's listed position, with a row for each direction of the field. An element's sites are numbered in the structure's order.", "The structure's stability wasn't tested in HSE06.", "The values leave out spin–orbit coupling.", "The remaining notes are on the crystal's structure and ground state.", "In our tests on oxides, the gap in r²SCAN with a U missed measured ones by 0.5 eV on average, and was about as often too wide as too narrow.", "r²SCAN+U can choose the wrong magnetic order, or give one to a crystal that really has none.", "With a U, an order of the d orbitals can distort a crystal far more than it really does."], "caution": "Some of these results are doubtful; see the notes after them.", "structure": {"cell": {"a": 8.542, "c": 5.962}, "sites": [["Co", "4i", 0, 0.5, 0.246], ["Sb", "4j", 0.165, 0.1722, 0], ["Sb", "4j", 0.3348, 0.6784, 0], ["O", "4j", 0.1384, 0.3985, 0], ["O", "4j", 0.3616, 0.904, 0], ["O", "8k", 0.1771, 0.6799, 0.2483]], "relaxed_in": "r²SCAN+U (U = 2.3 eV on Co)", "starting_structure": "a calculated one from the Materials Project"}, "values": {"electronic_permittivity": 4.42, "refractive_index": 2.1, "principal_refractive_indices": [2.081, 2.081, 2.149], "birefringence": 0.068, "reflectance_below_the_gap": 0.126, "electronic_polarisability_Å3_per_formula_unit": 13.8, "electronic_permittivity_tensor": [[4.33, 0, 0], [0, 4.33, 0], [0, 0, 4.62]], "born_charges_e": [{"site": "Co", "mean": 2.3, "tensor": [[2.35, -0.12, 0], [-0.15, 2.35, 0], [0, 0, 2.21]]}, {"site": "Sb1", "mean": 3.21, "tensor": [[2.7, -0.64, 0], [-0.55, 3.33, 0], [0, 0, 3.58]]}, {"site": "Sb2", "mean": 3.17, "tensor": [[2.72, 0.61, 0], [0.56, 3.26, 0], [0, 0, 3.53]]}, {"site": "O1", "mean": -2.14, "tensor": [[-1.51, 0.57, 0], [-0.01, -3.17, 0], [0, 0, -1.73]]}, {"site": "O2", "mean": -2.15, "tensor": [[-1.51, -0.53, 0], [0.03, -3.25, 0], [0, 0, -1.67]]}, {"site": "O3", "mean": -2.2, "tensor": [[-1.83, -0.12, 0.57], [-0.12, -1.81, -0.52], [1.09, -1.09, -2.96]]}]}, "ground_state": {"method": "r²SCAN+U", "program": "dft", "energy_above_hull_meV_per_atom": 0, "magnetic_order": "antiferromagnetic"}, "notes_on_the_results": {"notes": ["Those differ slightly, which adds to the error of any difference between the runs, and can by itself fail a check.", "The field's first k-mesh was too coarse, so HSE06's response is from a finer one.", "The remaining notes are on the crystal's structure and ground state.", "The crystal's structure is within 0.1 Å of space group P4_2/mbc.", "The crystal's relaxation began in space group P4_2/mbc with 28 atoms in the primitive cell, and didn't keep that symmetry."]}, "run_times": {"this_property": ["HSE06 single point (28 atoms, 12 k-points, spin-polarised): 8.3 min on 16 vCPUs (AMD EPYC).", "HSE06 DFPT permittivity and Born charges with their ground state (28 atoms, 12 k-points, spin-polarised): 65 min on 32 vCPUs (AMD EPYC).", "PBEsol+U single point, 2 runs (28 atoms, 24 k-points, spin-polarised): 29 to 38 s each on 4 vCPUs (AMD EPYC).", "PBEsol+U single point (28 atoms, 90 k-points, spin-polarised): 20 s on 16 vCPUs (AMD EPYC).", "PBEsol+U search for the lowest filling of the orbitals (28 atoms, 8 k-points, spin-polarised, light settings): 82 s on 4 vCPUs (AMD EPYC).", "PBEsol+U single point with band energies, 2 runs (28 atoms, 90 k-points, spin-polarised): 25 s (bands at 6 k-points) and 49 s (bands at 46 k-points) on 16 vCPUs (AMD EPYC).", "PBEsol+U DFPT permittivity and Born charges with their ground state (28 atoms, 12 k-points, spin-polarised): 5.4 min on 16 vCPUs (AMD EPYC).", "PBEsol+U DFPT permittivity and Born charges with their ground state (28 atoms, 54 k-points, 96-point k-mesh for the field's response in a reduced basis, spin-polarised): 7.6 min on 32 vCPUs (AMD EPYC).", "HSE06 DFPT permittivity and Born charges with their ground state (28 atoms, 54 k-points, further k-points of its own for the field's response, spin-polarised): 38 min on 32 vCPUs (AMD EPYC).", "Together these used 63 vCPU-hours."]}}